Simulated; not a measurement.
{"formula": "K2LiAlH6", "space_group": "R-3m", "property": "Seebeck coefficient against doping and temperature", "of": {"carriers": "holes"}, "method": {"name": "Boltzmann equation at a constant relaxation time, on HSE06's bands with spin–orbit coupling, as our own script fitted them to its levels and r²SCAN's", "program": "The DFT code and BoltzTraP2 26.3.1", "known_error": "In our only tests with gaps over 1 eV in r²SCAN, on three oxides and TiCoSb, whose gaps reach 2.2 eV, it fell short of all 14 measured coefficients, typically by a third. Our checks add no k-points between the lines that a note describes, so a value can occasionally be off by several times what they show, above all where many bands cross near an edge, as in a supercell."}, "notes": ["Each mass is that of one parabolic band with as many holes and the same conductivity or Seebeck coefficient.", "The values without an axis are for grains of all orientations side by side.", "While one sign of carrier conducts, the coefficient depends on how the relaxation time changes with energy, and not on its length. The second set of values has scattering in proportion to the density of states, which in doped crystals missed measurements by more, nearly always falling short, and sometimes had the wrong sign.", "The highest power factor is sought among the dopings of 10¹⁷ to 10²¹ per cm³ that give the coefficient the carriers' own sign, and leave the Fermi level within 0.5 eV of the gap.", "Doping only moves the Fermi level in the static crystal's bands, which is crude at 10²¹ per cm³. Phonon drag and polarons are left out, and whether the crystal can be so doped or so heated isn't calculated.", "The remaining notes are on the crystal's structure and ground state.", "The gap in r²SCAN is typically 20 to 30% too narrow, by our tests."], "values": {"net_doping_per_cm3": [1e+18, 1e+19, 1e+20, 1e+21], "seebeck_coefficient_microvolt_per_K": {"300 K": [568, 371, 184, 57], "600 K": [661, 463, 269, 106], "900 K": [715, 516, 320, 140]}, "seebeck_coefficient_with_scattering_by_density_of_states_microvolt_per_K": {"300 K": [520, 323, 140, 22], "600 K": [605, 407, 214, 55], "900 K": [656, 458, 262, 90]}, "seebeck_coefficient_by_axis_microvolt_per_K": {"a": {"300 K": [568, 370, 183, 55], "600 K": [659, 461, 267, 102], "900 K": [711, 513, 317, 136]}, "c": {"300 K": [569, 372, 185, 59], "600 K": [665, 467, 273, 111], "900 K": [720, 522, 326, 146]}}, "conductivity_over_relaxation_time_1e18_per_ohm_m_s": {"300 K": [0.038, 0.38, 3.7, 32], "600 K": [0.035, 0.35, 3.4, 30], "900 K": [0.032, 0.31, 3.1, 28]}, "conductivity_over_relaxation_time_by_axis_1e18_per_ohm_m_s": {"a": {"300 K": [0.035, 0.35, 3.4, 29], "600 K": [0.032, 0.32, 3.1, 27], "900 K": [0.028, 0.28, 2.8, 24]}, "c": {"300 K": [0.043, 0.43, 4.3, 39], "600 K": [0.041, 0.41, 4.0, 37], "900 K": [0.038, 0.38, 3.7, 34]}}, "fermi_level_below_the_valence_band_top_eV": {"300 K": [-0.11, -0.05, 0.03, 0.18], "600 K": [-0.27, -0.15, -0.02, 0.17], "900 K": [-0.46, -0.28, -0.09, 0.14]}, "conductivity_mass_in_electron_masses": {"300 K": [0.75, 0.75, 0.76, 0.88], "600 K": [0.81, 0.81, 0.82, 0.93], "900 K": [0.89, 0.9, 0.91, 1.0]}, "seebeck_mass_in_electron_masses": {"300 K": [1.8, 1.8, 1.8, 1.9], "600 K": [1.8, 1.8, 1.8, 1.9], "900 K": [1.9, 1.9, 1.9, 1.8]}, "highest_power_factor_over_relaxation_time_1e10_W_per_m_K2_s": {"300 K": 13, "600 K": 36, "900 K": 55}, "doping_at_that_power_factor_per_cm3": {"300 K": 2e+20, "600 K": 6e+20, "900 K": 8e+20}, "seebeck_coefficient_at_that_power_factor_microvolt_per_K": {"300 K": 138, "600 K": 140, "900 K": 159}, "gap_of_these_bands_eV": 3.7}, "structure": {"cell": {"a": 5.564, "c": 27.142}, "sites": [["K", "6c", 0, 0, 0.127], ["K", "6c", 0, 0, 0.2863], ["Li", "6c", 0, 0, 0.4075], ["Al", "3a", 0, 0, 0], ["Al", "3b", 0, 0, 0.5], ["H", "18h", 0.1445, 0.8555, 0.4608], ["H", "18h", 0.1512, 0.8488, 0.0372]], "relaxed_in": "r²SCAN", "starting_structure": "a calculated one from the Materials Project"}, "ground_state": {"method": "r²SCAN", "program": "dft", "energy_above_hull_meV_per_atom": 0, "magnetic_order": "none"}, "notes_on_the_results": {"notes": ["The bands are r²SCAN's, corrected by a fit to HSE06's own levels at 53 k-points. Near the edges the fit misses a point that is left out of it by about 1 meV, on average.", "The bands have a gap of 3.70 eV, against a gap of 3.26 eV in r²SCAN with spin–orbit coupling.", "Within 0.3 eV of their top, the valence bands have maxima at the zone-boundary point k = (0, 0.5, 1) (3 valleys). Here k is in the reciprocal axes of the conventional cell. Valleys with a barrier of under 15 meV between them count as one. Where two bands cross, the interpolation can make the crossing look like a valley.", "The sums count the calculated bands' states within 1.2 eV of the band edges, with BoltzTraP2's limit on the Fermi function's argument (fd._FD_XMAX) set to 60. For the second set, our script finds the mean squared velocity at each energy in bins of 0.005 meV, on up to eight randomly shifted k-meshes.", "BoltzTraP2 interpolated the bands from 408 k-points that symmetry leaves distinct, and misses further points near the edges by about 1 meV. The crystal's lattice planes lie up to 9.0 Å apart, so each k-point near a band edge was put on a line of 16 across the zone, at right angles to those planes. As a check, the sums were repeated with lines of half as many, and with a Fourier series that is smoother from one line to the next, each time with other random shifts. That changes the given tables of Seebeck coefficients and conductivities by 1% or less, with a coefficient's size taken as at least 86 μV/K and at most 500."]}, "run_times": {"this_property": ["r²SCAN+SOC single point with band energies, 5 runs (20 atoms, 32 k-points): from 5 s (bands at 8 k-points) to 30 s (bands at 119 k-points) on 16 vCPUs (Intel Xeon), summing to 61 s.", "Gaussian-process model of a hybrid's correction to the bands, 3 runs: 1 s each on 4 vCPUs (AMD EPYC), summing to 3 s.", "HSE06+SOC single point with band energies, 2 runs (20 atoms, 25 k-points, light settings): 1.7 min (bands at 20 k-points) and 2.1 min (bands at 28 k-points) on 16 vCPUs (Intel Xeon).", "r²SCAN+SOC single point with band energies, 2 runs (20 atoms, 32 k-points, bands at 143 k-points): 39 to 45 s each on 16 vCPUs (Intel Xeon).", "BoltzTraP2, band interpolation and Boltzmann transport, 3 runs (20 atoms, 6 bands): from 11 s (268 irreducible k-points) to 12 s (408 irreducible k-points) on 4 vCPUs (AMD EPYC), summing to 34 s.", "BoltzTraP2, band interpolation and search for valleys (20 atoms, 6 bands, 128 irreducible k-points): 3 s on 4 vCPUs (AMD EPYC).", "Together these used 1.7 vCPU-hours."]}}